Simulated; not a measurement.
{"formula": "ZrPd3Au4", "space_group": "Immm", "property": "relaxed structure and formation energy", "method": {"name": "r²SCAN", "program": "dft", "known_error": "On alloys and other crystals with few anions or none in our tests, it missed measured formation enthalpies by 0.05 eV per atom and volumes by 1.5% on average. Its competing phases and elements may have used any of our builds. Put on one zero, their energies agreed within 0.13 meV per atom in nine of ten, but about one magnetic run in fifty ended in another state."}, "notes": ["A learned potential took the relaxation's first steps, and DFT finished it. No distortion of lower symmetry was looked for, except any that an order of spins or orbitals brings, so the crystal may be unstable against one.", "The values with spin–orbit coupling rest on a further run, with no atom moved. All the others leave it out.", "The hull is built from a list of measured and predicted phases of these elements, in the same method. Most of those were relaxed by a learned potential and then loosely by DFT, which in a few left the potential's cell as it was.", "In our tests the cohesive energies of 22 transition metals missed by 0.4 eV per atom on average, and a compound carries its elements' errors in proportion.", "The states at the Fermi level are averaged over about 0.1 eV.", "A label such as Pd1 counts that element's sites, in the structure's order.", "The formation energy is relative to ω-Zr (lower in r²SCAN than its usual form), fcc Pd (ferromagnetic in r²SCAN, unlike the real metal; the moments lower that metal by about 10 meV per Pd atom) and fcc Au.", "Our list of phases has no other structure of this formula, so none was compared."], "values": {"formation_energy_eV_per_atom": -0.449, "energy_above_hull_meV_per_atom": 0, "cohesive_energy_eV_per_atom": 4.41, "band_gap_eV": 0.0, "states_at_fermi_level_per_eV_per_atom": 0.28, "unenhanced_sommerfeld_coefficient_mJ_per_K2_per_mol_of_atoms": 0.66, "density_g_per_cm3": 14.79, "volume_Å3_per_atom": 16.82, "magnetic_order": "none", "formation_energy_with_spin_orbit_eV_per_atom": -0.455, "band_gap_with_spin_orbit_eV": 0.0, "states_at_fermi_level_with_spin_orbit_per_eV_per_atom": 0.3, "dimensions_of_bonding": 3, "is_polar": false, "nearest_neighbours_Å": {"Zr–Pd": 2.8, "Pd–Au": 2.83, "Au–Au": 2.84}, "neighbours": {"Zr": "8 Pd (4 at 2.80 and 4 at 2.84 Å) and 4 Au at 2.89 Å [cuboctahedron]", "Pd1": "4 Au at 2.83 Å, 4 Zr at 2.84 Å and 4 Pd at 2.86 Å [cuboctahedron]", "Pd2": "2 Zr at 2.80 Å, 8 Au (4 at 2.84, 2 at 2.93 and 2 at 2.99 Å) and 2 Pd at 2.86 Å [cuboctahedron]", "Au1": "8 Au (4 at 2.84, 2 at 2.85 and 2 at 3.02 Å) and 4 Pd (2 at 2.93 and 2 at 2.99 Å) [cuboctahedron]", "Au2": "6 Pd (2 at 2.83 and 4 at 2.84 Å), 4 Au (2 at 2.85 and 2 at 3.02 Å) and 2 Zr at 2.89 Å [cuboctahedron]"}, "shortest_distances_of_other_pairs_Å": {"Zr–Zr": 3.93}, "lowest_mixture_of_other_formulas": [{"formula": "ZrPd3Au2", "space_group": "Cmmm", "share_of_atoms": 0.75, "formation_energy_eV_per_atom": -0.585, "structure_is_by_analogy": true}, {"formula": "Au", "share_of_atoms": 0.25}], "energy_above_that_mixture_meV_per_atom": -10}, "structure": {"cell": {"a": 3.934, "b": 4.098, "c": 16.698}, "sites": [["Zr", "2a", 0, 0, 0], ["Pd", "2c", 0.5, 0.5, 0], ["Pd", "4j", 0.5, 0, 0.1197], ["Au", "4i", 0, 0, 0.2547], ["Au", "4j", 0.5, 0, 0.3782]], "relaxed_in": "r²SCAN", "before_relaxation": {"source": "a calculated one from the Open Quantum Materials Database", "space_group": "Immm", "cell": {"a": 3.963, "b": 4.134, "c": 16.861}, "sites": [["Zr", "2a", 0, 0, 0], ["Pd", "2c", 0.5, 0.5, 0], ["Pd", "4j", 0.5, 0, 0.1197], ["Au", "4i", 0, 0, 0.2546], ["Au", "4j", 0.5, 0, 0.3783]]}}, "notes_on_the_results": {"notes": ["The relaxed crystal is itself among the listed phases, one from OQMD.", "No lower state came from starting with parallel spins.", "Its electrons could fill whole bands, but these overlap the next by at least 1.67 eV."]}, "run_times": {"relaxation_and_ground_state": ["The learned potential PET-MAD, first guess at the structure, which DFT may not use (8 atoms): 10 s on 4 vCPUs (AMD EPYC).", "r²SCAN single point, 5 runs (8 atoms): from 9 s (243 k-points, light settings) to 23 s (675 k-points) on 4 vCPUs (AMD EPYC), summing to 70 s.", "r²SCAN relaxation (8 atoms, 320 k-points, 5 steps): 10 s on 16 vCPUs (AMD EPYC).", "r²SCAN single point with band energies (8 atoms, 320 k-points, bands at 282 k-points): 11 s on 16 vCPUs (AMD EPYC).", "r²SCAN single point with density of states (8 atoms, 144 k-points, 1,152-point k-mesh for the density of states): 24 s on 4 vCPUs (AMD EPYC).", "r²SCAN+SOC single point with density of states (8 atoms, 144 k-points, 1,152-point k-mesh for the density of states): 23 s on 16 vCPUs (AMD EPYC).", "Together these used 19 vCPU-minutes."]}}